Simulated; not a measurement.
{"formula": "AuOF", "space_group": "R-3", "property": "point defect", "of": {"defect": "Tm on Au's site"}, "method": {"name": "r²SCAN supercell at one k-point, searched from several starting structures in PBEsol, corrected for its size, and set against HSE06's band edges, with the 4f electrons of Tm held in the core, as many as Tm³⁺ has", "program": "VASP 6.6.1, with our DFT code for the band edges and the permittivity, and pydefect 0.10.1 for the correction", "known_error": "This sort of defect wasn't checked systematically, but donors' levels deeper than 0.1 eV were 0.4 eV from measured ones on average, and anion vacancies' 0.6 eV; any level at which the 4f shell of Tm gains or loses an electron is missing, and so is any charge that needs one; formation energies were 0.5 eV off for Schottky and Frenkel pairs, nearly all in halides, and a like calculation of neutral oxygen vacancies was 0.8 eV off."}, "notes": ["Charges from +2 to −2 were calculated, in a supercell of 72 atoms whose images lie 11.3 Å apart. There, at one mean-value k-point, away from Γ, VASP relaxed 14 defect structures with PBEsol, and then, with r²SCAN, the best at each charge that the defect held. A relaxation stops, often at its first step in the second functional, once it is predicted to gain under 4 meV more in the first or 8 meV in the second, and that gain is counted. One that runs out of steps may have up to 50 meV left. The size correction (after Kumagai and Oba) uses a static permittivity of 4.9 to 5.1 by axis.", "The 4f electrons of Tm are held in the core, so any band edge, level or trapping that they would bring is left out.", "The remaining notes are on the crystal's structure and ground state.", "In our tests on compounds of Rh, Ir, Pd, Pt or Au with oxygen or a halogen, the gap in r²SCAN was typically 30 to 50% narrower than HSE06's, which may itself be too wide."], "caution": "Some of these results are doubtful; see the notes after them.", "structure": {"cell": {"a": 13.35, "c": 6.239}, "sites": [["Au", "18f", 0.0537, 0.4658, 0.1795], ["O", "18f", 0.0054, 0.5837, 0.1201], ["F", "18f", 0.0725, 0.2136, 0.7899]], "relaxed_in": "r²SCAN", "starting_structure": "a guess, made by putting other elements into another crystal's structure, and relaxing or resizing it with learned potentials"}, "values": {"host_band_gap_eV": 3.23, "stable_charges": [1, 0], "transition_levels": [{"charges": "+1/0", "above_valence_band_eV": 0.84, "below_conduction_band_eV": 2.39}], "formation_energy_with_fermi_level_at_valence_band_top_eV": {"+2": 2.9, "+1": 2.32, "0": 3.16}, "formation_energy_with_fermi_level_in_mid_gap_eV": 3.16, "growth_for_these_energies": {"chemical_potentials_from_elements_at_0_K_eV": {"Tm": -13.62, "Au": 0.0}, "in_equilibrium_with": ["elemental Au", "solid Au₃F₈ from the Materials Project", "solid TmAu₂F₉ from the Materials Project"]}, "unpaired_electrons_outside_4f_shells": {"+1": 1, "0": 0}, "capture_of_a_carrier": {"charge_before": 1, "captures": "electron", "zero_phonon_line_eV": 2.39, "relaxation_energy_eV": 0.16, "mean_phonon_energy_meV": 49, "huang_rhys_factor": null, "classical_barrier_to_nonradiative_capture_eV": 8.0, "emission_peak_if_radiative_eV": 2.23, "emission_width_at_300_K_eV": 0.24}}, "ground_state": {"method": "r²SCAN", "program": "our DFT code", "energy_above_hull_meV_per_atom": 0, "magnetic_order": "none"}, "notes_on_the_results": {"notes": ["Aligned by the mean electrostatic potential, HSE06's valence-band top lies 0.87 eV below r²SCAN's, and its conduction-band bottom 0.53 eV above r²SCAN's, whose gap is 1.83 eV with the supercell's settings. These values leave out spin–orbit coupling, which narrows the ground state's gap by 0.03 eV. Unless it is said below, a deep level stays put while those edges move, so its depth changes by that edge's shift.", "At a charge of 0, it has 3 F at 1.99 to 2.30 Å and 3 O at 2.20 to 2.34 Å, where Au had 1 F at 1.92 Å and 3 O at 1.98 to 2.01 Å, and lies 1.0 Å off the site. At a charge of +1, with one unpaired electron and 41% of the atoms' spin on two O, it has 3 F at 1.99 to 2.27 Å and 3 O at 2.25 to 2.32 Å, where Au had 1 F at 1.92 Å and 3 O at 1.98 to 2.01 Å, and lies 1.1 Å off the site.", "By these energies the crystal can't form from F₂ and O₂ at 1000 K and 1 bar (−1.09 eV for F and −1.10 eV for O), so the growth that needs the least of those gases is taken, whether or not it is the best.", "At a charge of +1 the defect can capture an electron from the conduction-band bottom, which frees 2.39 eV. The atoms then move, by 2.4 amu^½ Å in mass-weighted distance, and give 0.16 eV to phonons, so the emission peaks at 2.23 eV. Of that relaxation, 0.06 eV is the correction for the cell's size, mostly for the ions' polarisation beyond it. The motion and its forces are only those within the cell. By the forces that set off that motion, the phonons' mean energy is 49 meV, and so the Huang–Rhys factor is 3.2. That makes the band 0.21 eV wide at half its height in the cold, and 0.24 eV at 300 K. The two states' parabolas cross 8.0 eV up, which is the classical barrier to capture without light. Any error in HSE06's gap passes into these energies. Stiff modes rule the phonons' mean energy, and far softer ones the atoms' motion, so that Huang–Rhys factor can't be trusted. This isn't the light of a transition within Tm's own d or f shells, which wasn't calculated. In our tests in GaN, this method's emission peaks were 0.15 to 0.9 eV too low.", "At a charge of +2, where it isn't stable, the last carriers may be the band's own, which only so small a cell holds near the defect. The level (+1/0) lies inside r²SCAN's own valence band, and would leave the gap if it moved with that edge to HSE06's. An electron that might trap itself beside it wasn't sought. Only the nearest neighbours are listed, so longer bonds may be left out. HSE06 often makes so wide a gap too narrow, by a few tenths of an eV or, in the widest, by over 2 eV, so levels may lie further from one edge or both than is given, and one just inside the true gap may be missed. The edges' error also passes into the formation energies of charged states, and of those with a shallow or localised carrier."]}, "run_times": {"this_property": ["Our DFT code, r²SCAN single point (18 atoms, 32 k-points): 9 s on 4 vCPUs (AMD EPYC).", "Our DFT code, HSE06 single point with band energies (18 atoms, 32 k-points, bands at 2 k-points): 71 s on 16 vCPUs (AMD EPYC).", "Our DFT code, r²SCAN single point with band energies (18 atoms, 80 k-points, bands at 4 k-points): 12 s on 4 vCPUs (AMD EPYC).", "Our DFT code, r²SCAN DFPT Γ-point phonons, permittivity and Born charges with their ground state (18 atoms, 54 k-points, further k-points of its own for the field's response): 44 s on 16 vCPUs (AMD EPYC).", "pydefect, finite-size charge corrections, 22 runs: 2 to 4 s each on 4 vCPUs (AMD EPYC), summing to 61 s.", "Its runs, timed or not, include those on the perfect crystal, and any on an element, but not those behind its hull of competing phases."]}}